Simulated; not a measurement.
{"formula": "Cu2WTe4", "space_group": "I-42m", "property": "Seebeck coefficient against doping and temperature", "of": {"carriers": "electrons"}, "method": {"name": "Boltzmann equation at a constant relaxation time, on HSE06's bands with spin–orbit coupling, as our own script fitted them to its levels and r²SCAN's", "program": "The DFT code and BoltzTraP2 26.3.1", "known_error": "In our tests on 16 doped crystals with gaps under 1 eV in r²SCAN, it missed 66 measured coefficients by 20 μV/K in the median, and nine in ten by under 70."}, "notes": ["BoltzTraP2 interpolated the bands from 164 k-points that symmetry leaves distinct, and misses further points near the edges by about 1 meV.", "Each mass is that of one parabolic band with as many electrons and the same conductivity or Seebeck coefficient. Those are of the electrons alone, and count the undoped crystal's own among them.", "The values without an axis are for grains of all orientations side by side.", "While one sign of carrier conducts, the coefficient depends on how the relaxation time changes with energy, and not on its length. The second set of values has scattering in proportion to the density of states, which in doped crystals missed measurements by more, nearly always falling short, and sometimes had the wrong sign.", "Doping only moves the Fermi level in the static crystal's bands, which is crude at 10²¹ per cm³. Phonon drag and polarons are left out, and whether the crystal can be so doped or so heated isn't calculated.", "The remaining notes are on the crystal's structure and ground state.", "r²SCAN+rVV10 puts Cu's and Ag's filled d levels too high, so such a compound's gap is typically 0.6 to 1.1 eV too narrow, and can close.", "With spin–orbit coupling a gap in r²SCAN+rVV10 is usually too narrow, so it needn't be nearer the real one than the gap without."], "caution": "Some of these results are doubtful; see the notes after them.", "structure": {"cell": {"a": 5.728, "c": 11.866}, "sites": [["Cu", "4c", 0, 0.5, 0], ["W", "2a", 0, 0, 0], ["Te", "8i", 0.2509, 0.2509, 0.1326]], "relaxed_in": "r²SCAN+rVV10", "starting_structure": "a calculated one from the Alexandria database"}, "values": {"net_doping_per_cm3": [1e+18, 1e+19, 1e+20, 1e+21], "seebeck_coefficient_microvolt_per_K": {"300 K": [-512, -317, -154, -114], "600 K": [-689, -493, -309, -170], "900 K": [-218, -563, -380, -202]}, "seebeck_coefficient_with_scattering_by_density_of_states_microvolt_per_K": {"300 K": [-436, -242, -68, -11], "600 K": [-552, -356, -168, -54], "900 K": [200, -411, -250, -103]}, "seebeck_coefficient_by_axis_microvolt_per_K": {"a": {"300 K": [-533, -339, -180, -109], "600 K": [-707, -511, -323, -167], "900 K": [-91, -563, -384, -200]}, "c": {"300 K": [-492, -296, -124, -124], "600 K": [-662, -466, -286, -174], "900 K": [-548, -562, -373, -204]}}, "conductivity_over_relaxation_time_1e18_per_ohm_m_s": {"300 K": [0.024, 0.23, 2.0, 13], "600 K": [0.016, 0.16, 1.5, 13], "900 K": [0.025, 0.13, 1.3, 12]}, "conductivity_over_relaxation_time_by_axis_1e18_per_ohm_m_s": {"a": {"300 K": [0.017, 0.17, 1.6, 14], "600 K": [0.014, 0.14, 1.4, 13], "900 K": [0.027, 0.12, 1.2, 11]}, "c": {"300 K": [0.036, 0.35, 2.7, 12], "600 K": [0.02, 0.2, 1.8, 13], "900 K": [0.021, 0.15, 1.4, 13]}}, "undoped_seebeck_coefficient_microvolt_per_K": {"600 K": 439, "900 K": 318}, "undoped_seebeck_coefficient_with_scattering_by_density_of_states_microvolt_per_K": {"600 K": 651, "900 K": 490}, "undoped_seebeck_coefficient_by_axis_microvolt_per_K": {"a": {"600 K": 577, "900 K": 411}, "c": {"600 K": -106, "900 K": -130}}, "undoped_conductivity_over_relaxation_time_1e18_per_ohm_m_s": {"600 K": 0.00062, "900 K": 0.027}, "undoped_conductivity_over_relaxation_time_by_axis_1e18_per_ohm_m_s": {"a": {"600 K": 0.00074, "900 K": 0.034}, "c": {"600 K": 0.00038, "900 K": 0.014}}, "undoped_carriers_of_each_sign_per_cm3": {"600 K": 9800000000000000.0, "900 K": 5.1e+17}, "fermi_level_above_the_conduction_band_bottom_eV": {"300 K": [-0.09, -0.03, 0.05, 0.17], "600 K": [-0.26, -0.14, -0.02, 0.14], "900 K": [-0.45, -0.29, -0.11, 0.09]}, "conductivity_mass_in_electron_masses": {"300 K": [1.2, 1.2, 1.4, 2.1], "600 K": [1.7, 1.7, 1.8, 2.2], "900 K": [2.1, 2.1, 2.2, 2.4]}, "seebeck_mass_in_electron_masses": {"300 K": [1.2, 1.2, 1.4, 4.2], "600 K": [2.3, 2.3, 2.5, 3.7], "900 K": [2.9, 2.9, 3.0, 3.2]}, "highest_power_factor_over_relaxation_time_1e10_W_per_m_K2_s": {"300 K": 17, "600 K": 37, "900 K": 48}, "doping_at_that_power_factor_per_cm3": {"300 K": 1e+21, "600 K": 1e+21, "900 K": 1e+21}, "seebeck_coefficient_at_that_power_factor_microvolt_per_K": {"300 K": -114, "600 K": -170, "900 K": -202}, "gap_of_these_bands_eV": 0.95}, "ground_state": {"method": "r²SCAN+rVV10", "program": "dft", "energy_above_hull_meV_per_atom": 34, "magnetic_order": "none"}, "notes_on_the_results": {"notes": ["The bands are r²SCAN's, corrected by a fit to HSE06's own levels at 41 k-points. Near the edges the fit misses a point that is left out of it by about 6 meV, on average.", "The bands have a gap of 0.95 eV, against a gap of 0.64 eV in r²SCAN with spin–orbit coupling. HSE06 was made self-consistent on a thin k-mesh, which can widen a narrow gap by about 0.05 eV.", "Within 0.3 eV of their bottom, the conduction bands have minima at the zone-boundary point k = (0, 0, 1) (one valley), at a point near k = (0.08, 0.08, 1) (one valley, in one spin–orbit branch, 0.16 eV higher), at a point near k = (0.35, 0.35, 0) (4 valleys, in one spin–orbit branch, 0.24 eV higher) and at the zone-boundary point k = (0.5, 0.5, 0) (2 valleys, in one spin–orbit branch, 0.27 eV higher). Here k is in the reciprocal axes of the conventional cell. Valleys with a barrier of under 15 meV between them count as one. Where the coupling parts the spins, a valley that is named for a point may lie beside it.", "The undoped crystal's own electrons and holes change the coefficient by 10 μV/K or more up to 10¹⁹ per cm³ at 900 K, and the second set's often at heavier doping and lower temperature too. Those values hang on the gap, and on giving electrons and holes the same relaxation time.", "The undoped values hang on the gap, and the coefficient above all on the assumption that electrons and holes have the same relaxation time. At 600 K they hold only for a perfect crystal, since a real one's defects can outnumber so few carriers. At 300 K the gap is too wide for the sums to give them.", "The highest power factor is sought among the dopings of 10¹⁷ to 10²¹ per cm³ that give the coefficient the carriers' own sign, and leave the Fermi level within 0.5 eV of the gap. At 300, 600 and 900 K it is still rising at one of those limits.", "The remaining notes are on the crystal's structure and ground state.", "An estimate puts this formula's other structure higher. It rests on a stored DFT result in the DFT code's r²SCAN+rVV10."]}, "run_times": {"this_property": ["r²SCAN single point, 2 runs (7 atoms): 8 s (75 k-points) and 13 s (200 k-points) on 4 vCPUs (AMD EPYC).", "r²SCAN single point with band energies, 2 runs (7 atoms, 147 k-points): 11 s (bands at 7 k-points) and 24 s (bands at 71 k-points) on 4 vCPUs (AMD EPYC).", "r²SCAN+SOC single point with band energies, 4 runs (7 atoms, 5×5×5 k-mesh): from 15 s (bands at 46 k-points) to 48 s (bands at 108 k-points) on 16 vCPUs (Intel Xeon), summing to 1.8 min.", "r²SCAN+SOC single point with band energies, 2 runs (7 atoms, 5×5×5 k-mesh): 39 s (bands at 5 k-points) and 41 s (bands at 8 k-points) on 4 vCPUs (Intel Xeon).", "Gaussian-process model of a hybrid's correction to the bands, 3 runs: 1 to 2 s each on 4 vCPUs (AMD EPYC), summing to 4 s.", "HSE06+SOC single point with band energies, 2 runs (7 atoms, 16 k-points, light settings): 63 s (bands at 16 k-points) and 2.6 min (bands at 20 k-points) on 16 vCPUs.", "BoltzTraP2, band interpolation and Boltzmann transport (7 atoms, 16 bands, 164 irreducible k-points): 6 s on 4 vCPUs (AMD EPYC).", "BoltzTraP2, band interpolation and search for valleys (7 atoms, 16 bands, 164 irreducible k-points): 3 s on 4 vCPUs (AMD EPYC).", "Together these used 98 vCPU-minutes."]}}